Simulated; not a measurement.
{"formula": "AgScTe2", "space_group": "P-3m1", "property": "band gap", "method": {"name": "HSE06, without phonons or spin–orbit coupling, but for the values that name the coupling", "program": "our DFT code", "known_error": "In our tests on 80 compounds of Cu or Ag, HSE06 missed the measured gap by 0.35 eV on average, and was usually too narrow."}, "notes": ["The change that spin–orbit coupling makes to the gap is from HSE06 made self-consistent with it."], "structure": {"cell": {"a": 4.185, "c": 6.857}, "sites": [["Ag", "1a", 0, 0, 0], ["Sc", "1b", 0, 0, 0.5], ["Te", "2d", "1/3", "2/3", 0.2563]], "relaxed_in": "r²SCAN+rVV10", "starting_structure": "a calculated one from the Alexandria database"}, "values": {"band_gap_eV": 0.82, "gap_type": "indirect", "valence_top_at": "A", "conduction_bottom_at": "L", "least_direct_gap_eV": 1.66, "least_direct_gap_at": "A", "band_gap_with_spin_orbit_eV": 0.51, "least_direct_gap_with_spin_orbit_eV": 1.34}, "ground_state": {"method": "r²SCAN+rVV10", "program": "our DFT code", "energy_above_hull_meV_per_atom": 4, "band_gap_eV": 0.4, "band_gap_with_spin_orbit_eV": 0.13, "magnetic_order": "none"}, "repeats": [{"of": "relaxation and ground state", "report": ["VASP relaxed AgScTe₂ again in r²SCAN+rVV10, from our DFT code's structure but with its own starting spins, with VASP's own PAW files and energies of the elements. Our DFT code's values are in brackets.", "It has space group P-3m1, with a = 4.195 Å (4.185 Å), c = 6.856 Å (6.857 Å), and no atom shifted by more than 0.003 Å within the cell.", "Formation energy: −0.923 eV per atom (−0.928).", "Volume: 26.12 Å³ per atom (26.00).", "Gap in HSE06: 0.85 eV (0.82).", "Gap in r²SCAN+rVV10: 0.42 eV (0.40).", "For the gap, VASP ran HSE06 on a coarse k-mesh. Its gap is corrected by the change in our DFT code's from that mesh to the ground state's, which is −0.01 eV."], "run_times": {"this_calculation": ["The learned potential PET-OMat, finite-difference Hessian to precondition DFT's relaxation (4 atoms): 10 s on 4 vCPUs (Intel Xeon)."]}}], "run_times": {"this_property": ["Our DFT code, HSE06 single point with band energies, 2 runs (4 atoms): 6 s (36 k-points, bands at 2 k-points) and 21 s (196 k-points, bands at 4 k-points) on 16 vCPUs (AMD EPYC).", "Our DFT code, HSE06 single point (4 atoms, 196 k-points): 19 s on 16 vCPUs (AMD EPYC).", "Our DFT code, HSE06+SOC single point with band energies (4 atoms, 36 k-points, bands at 2 k-points): 40 s on 16 vCPUs (AMD EPYC).", "Together these used 23 vCPU-minutes."]}}